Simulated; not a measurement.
{"formula": "Ti6V7", "space_group": "R-3m", "property": "electric field gradients and quadrupole couplings", "method": {"name": "r²SCAN", "program": "dft", "known_error": "In our tests on 74 crystals, 83 quadrupole couplings of various elements lay typically 10% from the measured ones, and within 25% four times in five, though small ones can be far off."}, "notes": ["The gradients are for atoms at rest. Vzz is the tensor's principal value of largest size. A coupling is the size of eQVzz/h, for the isotope's tabulated quadrupole moment Q (Stone, IAEA, INDC(NDS)-0833, 2021). A site's number counts its element's sites in the structure's order."], "caution": "Some of these results are doubtful; see the notes after them.", "structure": {"cell": {"a": 4.922, "c": 28.109}, "sites": [["Ti", "6c", 0, 0, 0.1665], ["Ti", "6c", 0, 0, 0.3512], ["Ti", "6c", 0, 0, 0.4573], ["V", "3a", 0, 0, 0], ["V", "18h", 0.1651, 0.8349, 0.7413]], "relaxed_in": "r²SCAN", "starting_structure": "a calculated one from the Open Quantum Materials Database"}, "values": {"sites": {"Ti1": {"Vzz_1e21_V_per_m2": -3.77, "asymmetry": 0.0, "isotope": "49Ti", "quadrupole_coupling_size_MHz": 22.5, "highest_NQR_line_MHz": 4.82}, "Ti2": {"Vzz_1e21_V_per_m2": -0.92, "asymmetry": 0.0, "isotope": "49Ti", "quadrupole_coupling_size_MHz": 5.51, "highest_NQR_line_MHz": 1.18}, "Ti3": {"Vzz_1e21_V_per_m2": 8.11, "asymmetry": 0.0, "isotope": "49Ti", "quadrupole_coupling_size_MHz": 48.5, "highest_NQR_line_MHz": 10.4}, "V1": {"Vzz_1e21_V_per_m2": 1.53, "asymmetry": 0.0, "Vzz_axis": "along c", "isotope": "51V", "quadrupole_coupling_size_MHz": 1.92, "highest_NQR_line_MHz": 0.411}, "V2": {"Vzz_1e21_V_per_m2": -3.72, "asymmetry": 0.65, "Vzz_axis": "at 86° to its shortest bond (to V)", "isotope": "51V", "quadrupole_coupling_size_MHz": 4.68, "highest_NQR_line_MHz": 0.958}}}, "ground_state": {"method": "r²SCAN", "program": "dft", "energy_above_hull_meV_per_atom": 121, "magnetic_order": "none"}, "notes_on_the_results": {"notes": ["By Löwdin's projections, V1's d orbitals hold 4.04 electrons, and dxy + dx²−y² − (dxz + dyz)/2 − dz² is −0.12, with z along the axis of Vzz; V2's d orbitals hold 4.13 electrons, and dxy + dx²−y² − (dxz + dyz)/2 − dz² is +0.13, with z along the axis of Vzz. These counts move charge from anions to cations, so they compare only between sites with like neighbours, and to about 0.03 electron. A positive imbalance makes Vzz more positive, but uneven p orbitals, which aren't counted, often outweigh it.", "At Ti1, Ti2 and Ti3, a coarser mesh of k-points may change the gradient by up to a quarter, or by 0.04 × 10²¹ V/m² where it is small."]}, "run_times": {"this_property": ["r²SCAN single point with electric field gradients (13 atoms, 1,323 k-points): 18 s on 16 vCPUs (AMD EPYC).", "r²SCAN single point with electric field gradients (13 atoms, 500 k-points): 27 s on 4 vCPUs (AMD EPYC).", "r²SCAN single point (13 atoms, 512 k-points, spin-polarised): 2.3 min on 16 vCPUs (AMD EPYC).", "Together these used 43 vCPU-minutes."]}}